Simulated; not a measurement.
{"formula": "Pb4FeSb6S14", "space_group": "P2_1/c", "property": "relaxed structure and ground state", "method": {"name": "PBE+U (U = 3.5 eV on Fe)", "program": "dft", "in_general": "The crystal is relaxed with density functional theory in a plane-wave PAW code, using PBE+U, with spin. That is PBE, a GGA functional, with Dudarev's U of 2.4 eV on V, 2.8 eV on Cr, 3.9 eV on Mn, 3.5 eV on Fe, 3.32 eV on Co, 6.2 eV on Ni, 4.38 eV on Mo and 6.2 eV on W. DFT starts from a learned potential's guess (PET-MAD or PET-OMat) where that lies near the starting structure, and from the starting structure too where the guess goes far. A few collinear magnetic orders are tried wherever a moment survives, and the relaxation keeps the starting symmetry unless such an order, or an order of the orbitals, lowers it. All this is at 0 K, for perfectly ordered crystals, without zero-point energy, spin–orbit coupling or long-range dispersion forces. Each U acts on the metal's d orbitals, made orthogonal to its neighbours' orbitals. The values are those that Wang et al. use (2021, Sci. Rep. 11, 15496), but we refitted V's, Cr's and Fe's to measured enthalpies, since theirs act on other orbitals and are too strong on these. With a U the d electrons can settle in several states. So where a magnetic ion's electrons have a choice of orbitals, or a magnet has little or no gap, the DFT code searches for the lowest state within the cell. Where its orbitals have less symmetry than the crystal, the atoms are free to follow.", "caveats": ["The U was chosen for oxides and halides. In our tests with r²SCAN and its own U on 17 magnetic insulators of Cr to Ni with S, Se or Te, the gaps missed the measured ones by 0.6 eV on average with that U, and by 0.7 without. Those of Cr and Mn stayed too narrow, and those of FePS₃, La₂Co₂O₃Se₂ and NiS₂ became about 1 eV too wide. It also gave gaps of about 1.5 eV to NiS, which is probably a metal (Panda et al., arXiv:1311.7443), and to FeS as it relaxed from NiS's structure, though its real form has 0.04 (quoted by Ricci and Bousquet, arXiv:1511.01327).", "Spin–orbit coupling, which is left out, may narrow or close this gap. In our tests on 186 insulators with lead, pooled over methods from PBE and r²SCAN to hybrids and G₀W₀, it took 0.3 eV off the gap in the median, and up to 1.4."]}, "notes": ["The U was chosen for oxides and halides. In our tests with r²SCAN and its own U on 17 magnetic insulators of Cr to Ni with S, Se or Te, the gaps missed the measured ones by 0.6 eV on average with that U, and by 0.7 without. Those of Cr and Mn stayed too narrow, and those of FePS₃, La₂Co₂O₃Se₂ and NiS₂ became about 1 eV too wide. It also gave gaps of about 1.5 eV to NiS, which is probably a metal (Panda et al., arXiv:1311.7443), and to FeS as it relaxed from NiS's structure, though its real form has 0.04 (quoted by Ricci and Bousquet, arXiv:1511.01327)."], "caution": "Some of these results are doubtful; see the notes after them.", "structure": {"cell": {"a": 4.083, "b": 19.577, "c": 16.076, "beta": 93.42}, "sites": [["Pb", "4e", 0.0666, 0.1391, 0.1844], ["Pb", "4e", 0.1137, 0.2454, 0.4244], ["Fe", "2a", 0, 0, 0], ["Sb", "4e", 0.3034, 0.6609, 0.876], ["Sb", "4e", 0.328, 0.5576, 0.1049], ["Sb", "4e", 0.3847, 0.0551, 0.8158], ["S", "4e", 0.0274, 0.601, 0.5881], ["S", "4e", 0.0656, 0.0093, 0.2872], ["S", "4e", 0.1133, 0.1068, 0.4989], ["S", "4e", 0.1741, 0.2007, 0.717], ["S", "4e", 0.3552, 0.7296, 0.4519], ["S", "4e", 0.3996, 0.6652, 0.1845], ["S", "4e", 0.4566, 0.548, 0.4057]], "relaxed_in": "PBE+U (U = 3.5 eV on Fe)", "starting_structure": "a measured one from the Crystallography Open Database", "before_relaxation": {"space_group": "P2_1/c", "cell": {"a": 4.024, "b": 19.074, "c": 15.737, "beta": 91.89}, "sites": [["Pb", "4e", 0.0362, 0.1406, 0.1823], ["Pb", "4e", 0.0585, 0.2398, 0.4253], ["Fe", "2a", 0, 0, 0], ["Sb", "4e", 0.3814, 0.6591, 0.87], ["Sb", "4e", 0.3819, 0.5488, 0.1042], ["Sb", "4e", 0.4109, 0.0633, 0.8198], ["S", "4e", 0.0126, 0.6063, 0.5812], ["S", "4e", 0.031, 0.0038, 0.2859], ["S", "4e", 0.0452, 0.1021, 0.503], ["S", "4e", 0.077, 0.2036, 0.7243], ["S", "4e", 0.4301, 0.7309, 0.4479], ["S", "4e", 0.4492, 0.6591, 0.1826], ["S", "4e", 0.4767, 0.5437, 0.4042]]}}, "values": {"volume_Å3_per_atom": 25.65, "density_g_per_cm3": 5.34, "band_gap_eV": 1.19, "least_direct_gap_eV": 1.29, "magnetic_order": "ferromagnetic", "net_spin_moment_μB_per_formula_unit": 4.0, "largest_atomic_spin_moment_μB": 3.45}, "measured": ["Measured at an unlisted temperature: a = 4.024 Å, b = 19.074 Å, c = 15.737 Å and β = 91.89° (Léone et al., Solid State Sciences, 2003; COD 9012800). The relaxed volume is 6.2% larger. In the measured cell, the relaxed fractional coordinates put the farthest atom 0.41 Å from its measured place."], "notes_on_the_results": {"notes": ["Relaxed Pb₄FeSb₆S₁₄: space group P2_1/c, 50 atoms in the primitive cell, 25.65 Å³ per atom, 5.34 g/cm³", "Neighbours: Pb1 has 7 S at 2.97 to 3.23 Å [1 more S at 3.76 Å]. Pb2 has 6 S at 2.88 to 3.15 Å [1 more S at 3.52 Å]. Fe has 6 S (2 at 2.43, 2 at 2.64 and 2 at 2.77 Å) [FeS₆ octahedron, uneven bonds, angles 82 to 98°]. Sb1 and Sb3 have 5 S at 2.47 to 3.20 Å [more S from 3.35 Å]. Sb2 has 5 S (3 at 2.47 to 2.61 and 2 at 3.06 to 3.09 Å). S1 has 1 Fe at 2.43 Å, 2 Sb at 2.52 and 2.92 Å and 1 Pb at 3.07 Å. S2 has 4 Sb (2 at 2.61 to 2.71 and 2 at 3.09 to 3.13 Å) and 1 Pb at 3.03 Å. S3 has 4 Sb (1 at 2.57 and 3 at 2.91 to 3.20 Å) and 1 Pb at 2.97 Å. S4 has 2 Sb at 2.51 and 2.79 Å (101° apart) and 1 Pb at 3.21 Å. S5 has 1 Sb at 2.47 Å and 3 Pb (1 at 2.88, 1 at 2.89 and 1 at 3.23 Å). S6 has 1 Sb at 2.47 Å and 4 Pb at 2.97 to 3.15 Å. S7 has 1 Sb at 2.49 Å, 2 Fe at 2.64 and 2.77 Å and 2 Pb at 3.07 and 3.08 Å. The shortest Fe–Sb distance is 3.60 Å and Sb–Sb 3.99 Å.", "DFT ends in this structure both from the starting structure and from a learned potential's guess.", "Formation energy: not given, since in PBE+U it is measured from an energy of Fe fitted to oxides and halides, which may not hold here. In our tests in r²SCAN+U such fitted energies put FeS₂, MoS₂, VN, WC and NiAl 0.3 to 0.6 eV per atom above their measured enthalpies.", "Energy above competing phases: not given, for the same reason.", "Magnetism: undecided, since the lowest states are too close to rank with confidence. One has opposed spins and no net moment, and the results here are for another, which is ferromagnetic, with a net moment of 4.00 μB per formula unit (μ₀M = 0.073 T). The moments within atomic spheres, whose radii are about 0.4 of each atom's shortest bond and so grow with it, are Fe 3.45, S7 0.03 μB.", "No state is clearly lower than this one, of those found from seven collinear starts. On the structure relaxed from parallel spins, rougher runs with fewer k-points give the states these energies in meV per Fe, by the share of Fe–Fe pairs that are opposed: none at 4.08 Å and half at 12.67 Å, −0.3; none at 4.08 Å and all at 12.67 Å, 0.0; parallel, 0; all at 4.08 Å and all at 12.67 Å, +2.5. With the full k-points, and relaxed only where that promised a gain, the best other state lies 0.2 meV per Fe lower. That is within these runs' error, and here parallel spins are shown. The list leaves out further states, from +2.6 up.", "Occupations of the d shells' natural orbitals, out of 1 for each spin, with U = 3.5 eV on Fe: Fe, majority 1.00 × 3, 0.99 × 2 and minority 0.98, 0.23, 0.09, 0.04, 0.03.", "These electrons may settle in several states, and this is the lowest that a search found in this cell.", "Band gap (PBE+U): 1.19 eV, indirect, from a point near k = (0.47, 0, 0.16) to Γ. Both edges belong to the majority spin. The least direct gap within one spin is 1.29 eV, at Γ. Spin–orbit coupling, which is left out, may narrow or close this gap. In our tests on 186 insulators with lead, pooled over methods from PBE and r²SCAN to hybrids and G₀W₀, it took 0.3 eV off the gap in the median, and up to 1.4. Here k is in the reciprocal axes of the conventional cell."], "on_the_method": {"caveats": ["Formation energy: not given, since in PBE+U it is measured from an energy of Fe fitted to oxides and halides, which may not hold here. In our tests in r²SCAN+U such fitted energies put FeS₂, MoS₂, VN, WC and NiAl 0.3 to 0.6 eV per atom above their measured enthalpies."]}}, "run_times": {"this_calculation": ["The learned potential PET-OMat, first guess at the structure, which DFT may not use (50 atoms): 16 s on 4 vCPUs (AMD EPYC).", "PBE+U single point, 15 runs (spin-polarised): from 11 s (50 atoms, 6 k-points, light settings) to 2.3 min (50 atoms, 10 k-points) on 16 vCPUs, summing to 9.7 min.", "PBE+U single point (50 atoms, 6 k-points, light settings): 65 s on 4 vCPUs (Intel Xeon).", "PBE+U search for the lowest filling of the orbitals, 3 runs (50 atoms, 4 k-points, spin-polarised, light settings): 3.0 to 17 min each on 4 vCPUs (Intel Xeon), summing to 37 min.", "PBE+U relaxation, 4 runs (spin-polarised): from 56 s (50 atoms, 6 k-points, 10 steps) to 3.6 min (100 atoms, 20 k-points, 2 steps) on 16 vCPUs (AMD EPYC), summing to 8.4 min.", "PBE+U single point with band energies, 3 runs (50 atoms, 40 k-points, spin-polarised): from 53 s (bands at 20 k-points) to 66 s (bands at 35 k-points) on 16 vCPUs (AMD EPYC), summing to 2.9 min.", "Together these used 8.1 vCPU-hours."]}}